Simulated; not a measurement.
{"formula": "Ti3Pd4Zn2", "space_group": "C2/m", "property": "magnetic ground state among collinear orders", "method": {"name": "r²SCAN", "program": "dft", "known_error": "On metals with no moment on V to Ni or in an f shell in our tests, it told rightly whether a magnet has a net moment or is an antiferromagnet in 4 of 7, gave moments to 7 of 18 that have no magnetic order, and made weak magnets' moments several times too large. Its competing phases and elements may have used any of our builds. Put on one zero, their energies agreed within 0.13 meV per atom in nine of ten, but about one magnetic run in fifty ended in another state."}, "notes": ["The moments are spins alone, and a site's is that within a sphere whose radius is about 0.4 of its atom's shortest bond.", "A label such as Ti1 counts that element's sites, in the structure's order.", "r²SCAN can give a metal moments that are too large, or that the real one lacks, and can choose the wrong order."], "caution": "Some of these results are doubtful; see the notes after them.", "structure": {"cell": {"a": 8.369, "b": 4.004, "c": 8.229, "beta": 103.89}, "sites": [["Ti", "2a", 0, 0, 0], ["Ti", "4i", 0.326, 0, 0.4292], ["Pd", "4i", -0.0038, 0, 0.3279], ["Pd", "4i", 0.3338, 0, 0.1038], ["Zn", "4i", 0.3387, 0, 0.7782]], "relaxed_in": "r²SCAN", "starting_structure": "a calculated one from the Alexandria database"}, "values": {"magnetic_order": "antiferromagnetic", "kind_of_order_is_decided_in_this_method": true, "net_moment_μB_per_formula_unit": 0.0, "site_moments_μB": {"Ti1": [0.04, -0.04], "Ti2": [0.69, -0.69]}, "list_of_orders": [{"order": "the ground state's order (spins opposed in 1/3 of the Ti2–Ti2 pairs at 2.80 Å, none at 4.00 Å and 2/3 at 7.16 Å)", "energy_meV_per_magnetic_atom": -2.1}, {"order": "spins opposed in 1/3 of the Ti2–Ti2 pairs at 2.80 Å, none at 4.00 Å and 1/3 at 7.16 Å", "energy_meV_per_magnetic_atom": -1.6}, {"order": "parallel spins", "energy_meV_per_magnetic_atom": 0}, {"order": "spins opposed in none of the Ti2–Ti2 pairs at 2.80 Å, none at 4.00 Å and 1/3 at 7.16 Å", "energy_meV_per_magnetic_atom": 4.1}]}, "ground_state": {"method": "r²SCAN", "program": "dft", "energy_above_hull_meV_per_atom": 23}, "notes_on_the_results": {"notes": ["By their coarse meshes of k-points, the list's energies can be several meV off.", "Spins are parallel out to 2.77 Å, and opposed in all of the Ti2–Ti2 pairs at 2.87 Å and in none at 4.00 Å.", "This is the lowest state found from 12 collinear starts. The list's distances and energies, per magnetic atom, are from rougher runs with fewer k-points, on the structure relaxed from parallel spins. With the two compared states relaxed and with the full k-points, this state lies 5.6 meV per magnetic atom below parallel spins. The list leaves out further states, from +20 up. The atoms that count as magnetic here are 2/3 of the Ti."]}}